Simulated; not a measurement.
{"formula": "Sm2O2(CN2)", "space_group": "P-3m1", "property": "point defect", "of": {"defect": "N vacancy"}, "method": {"name": "DD-RSH-CAM supercell at one k-point, with the atoms held where r²SCAN left them after a search in PBEsol, and corrected for its size", "program": "VASP 6.6.1, with our DFT code for the band gap and the permittivities, and pydefect 0.10.1 for the correction", "known_error": "Seven anion vacancies' levels were 0.2 eV from measured ones on average."}, "notes": ["Charges from +3 to −3 were calculated, in a supercell of 63 atoms whose images lie 10.6 Å apart. There, at one mean-value k-point, away from Γ, VASP relaxed 13 defect structures with PBEsol, and then, with r²SCAN, the best at each charge that the defect held. A relaxation stops, often at its first step in the second functional, once it is predicted to gain under 4 meV more in the first or 8 meV in the second, and that gain is counted. One that runs out of steps may have up to 50 meV left. The size correction (after Kumagai and Oba) uses a static permittivity of 10.5 to 12.1 by axis.", "VASP then ran DD-RSH-CAM on five of the defect's structures and on the perfect cell, with the atoms held. Those are the states that were stable in r²SCAN or might become so, and the hybrid hasn't tested any other charge. The valence-band top is the perfect cell's highest level, moved by r²SCAN's step from its k-point to the true top, and the gap of 6.1 eV is DD-RSH-CAM's by our DFT code. The 4f electrons of Sm are held in the core, so any band edge, level or trapping that they would bring is left out. DD-RSH-CAM's share of exact exchange falls from 100% at short range to 26% at long range, which is the inverse of the crystal's electronic permittivity, and is half way between at 0.4 Å.", "Each charge's spin was chosen at a k-point that splits degenerate levels, and in PBEsol unless another came close there, so a higher one may be the true one.", "The remaining notes are on the crystal's structure and ground state.", "Sm is calculated as trivalent, with its 4f electrons held in the core, so their moment and levels are left out. Its PAW file is pslibrary's, regenerated with an added f projector that was set by agreement with VASP.", "Sm's empty 4f level may really lie below the conduction band, and narrow the gap.", "The gap in r²SCAN is usually too narrow, unless a real 4f level lies inside it."], "caution": "Some of these results are doubtful; see the notes after them.", "values": {"host_band_gap_eV": 6.1, "stable_charges": [1, 0, -1, -2, -3], "further_charges_may_be_stable": true, "transition_levels": [{"charges": "+1/0", "above_valence_band_eV": 4.98, "below_conduction_band_eV": 1.12}, {"charges": "0/-1", "above_valence_band_eV": 5.46, "below_conduction_band_eV": 0.64}, {"charges": "-1/-2", "above_valence_band_eV": 5.56, "below_conduction_band_eV": 0.54}, {"charges": "-2/-3", "above_valence_band_eV": 5.67, "below_conduction_band_eV": 0.43}]}, "structure": {"cell": {"a": 3.828, "c": 8.269}, "sites": [["Sm", "2d", "1/3", "2/3", 0.3207], ["C", "1a", 0, 0, 0], ["O", "2d", "1/3", "2/3", 0.6031], ["N", "2c", 0, 0, 0.1485]], "relaxed_in": "r²SCAN", "starting_structure": "a calculated one from the Materials Project"}, "ground_state": {"method": "r²SCAN", "program": "our DFT code", "energy_above_hull_meV_per_atom": 0, "magnetic_order_without_4f_moments": "none"}, "notes_on_the_results": {"notes": ["As the Fermi level rises through the gap, the defect's charge goes from +1 to 0, then −1, then −2, then −3. (+1/0) lies 4.98 eV above the valence-band top and 1.12 eV below the conduction-band bottom. (0/−1) lies 5.46 eV above the valence-band top and 0.64 eV below the conduction-band bottom. (−1/−2) lies 5.56 eV above the valence-band top and 0.54 eV below the conduction-band bottom. (−2/−3) lies 5.67 eV above the valence-band top and 0.43 eV below the conduction-band bottom.", "Counting from the valence-band top, the study from r²SCAN's energies, in HSE06's gap of 5.0 eV, has (+1/0) at 4.06 eV; (0/−1) at 4.56 eV; (−1/−2) at 4.74 eV; (−2/−3) at 4.87 eV. That puts (+1/0) 0.99 eV, (0/−1) 0.49 eV, (−1/−2) 0.30 eV and (−2/−3) 0.17 eV below HSE06's conduction-band bottom.", "At a charge of +1, its nearest C (at first 1.23 Å away) moves about 0.4 Å inwards. At a charge of 0, with one unpaired electron and 82% of the atoms' spin on one N, one C and three Sm, its nearest C (at first 1.23 Å away) moves about 0.1 Å inwards. At a charge of −1, with two unpaired electrons and 66% of the atoms' spin on one N, one Sm and one C, its nearest C (at first 1.23 Å away) moves about 0.1 Å inwards. At a charge of −2, with one unpaired electron and 74% of the atoms' spin on one C, one N and one Sm, its nearest C (at first 1.23 Å away) moves about 0.05 Å outwards. At a charge of −3, its nearest C (at first 1.23 Å away) moves about 0.15 Å outwards.", "At a charge of +1, DD-RSH-CAM leaves a force of 1.3 eV/Å, net of any in the perfect cell, on an atom, so that state might gain up to some tenths of an eV by relaxing.", "The study in r²SCAN has these doubts, which the hybrid hasn't tested. With the Fermi level at the valence-band top, O on N's site and a distant vacancy of O together cost 2.6 eV less, so there this vacancy may turn into such a pair.", "In r²SCAN another spin lay about as low at a charge of −1. The hybrid wasn't run with that spin, so such a charge may be more stable than it seems here.", "The charges −1 and −2 are stable by 0.06 eV at most, which is within this method's error, so they may not all be stable. In our tests on nine oxides of Zn, Cd or main-group metals, DD-RSH-CAM's gap was always wider than the measured one, by 0.7 eV on average. So this gap may be too wide, and levels may lie nearer one edge or both than is given."]}, "run_times": {"this_property": ["Our DFT code, r²SCAN DFPT permittivity and Born charges with their ground state (7 atoms, 108 k-points, 144-point k-mesh for the field's response in a reduced basis, 400-point k-mesh for the sum of the electric susceptibility): 72 s on 4 vCPUs (AMD EPYC).", "Our DFT code, RPA@r²SCAN dielectric matrix at one q-point with its ground state (7 atoms, 4 k-points, 942 empty bands, 150 eV screening cutoff): 7 s on 16 vCPUs (Intel Xeon).", "Our DFT code, DD-RSH-CAM single point (7 atoms, 75 k-points): 18 s on 16 vCPUs (Intel Xeon).", "Our DFT code, DD-RSH-CAM's screened stand-in single point with band energies (7 atoms, 75 k-points, bands at 2 k-points): 17 s on 16 vCPUs (AMD EPYC).", "Our DFT code, r²SCAN single point (7 atoms, 108 k-points): 4 s on 4 vCPUs (Intel Xeon).", "Our DFT code, HSE06 single point with band energies (7 atoms, 75 k-points, bands at 2 k-points): 15 s on 16 vCPUs (Intel Xeon).", "Our DFT code, r²SCAN single point with band energies (7 atoms, 243 k-points, bands at 4 k-points): 6 s on 4 vCPUs (Intel Xeon).", "Our DFT code, r²SCAN DFPT Γ-point phonons, permittivity and Born charges with their ground state (7 atoms, 108 k-points, 144-point k-mesh for the field's response in a reduced basis, 400-point k-mesh for the sum of the electric susceptibility): 2.1 min on 4 vCPUs (AMD EPYC).", "pydefect, finite-size charge corrections, 20 runs: 2 to 4 s each on 4 vCPUs, summing to 47 s.", "Its runs, timed or not, include those on the perfect crystal, and the semilocal search for the defect's structures."]}}